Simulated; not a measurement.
{"formula": "Sr3Ga2O5Cl2", "space_group": "P2_12_12_1", "property": "refractive index and optical absorption", "method": {"name": "r²SCAN by independent particles, moved to HSE06's gap, without excitons, local fields, phonons or spin–orbit coupling", "program": "dft", "known_error": "In our tests on 54 crystals with direct gaps over 1.2 eV, it missed the refractive index measured below the gap by 3% on average, while Abbe numbers were about a quarter too high, and absorption near the edge was often only half the measured."}, "notes": ["The remaining notes are on the crystal's structure and ground state.", "A measured crystal that otherwise matches it is reported with a distortion to a lower symmetry, which the calculated one lacks.", "The gap in r²SCAN is typically 20 to 30% too narrow, by our tests."], "structure": {"cell": {"a": 9.559, "b": 9.566, "c": 9.585}, "sites": [["Sr", "4a", 0.0007, 0.2253, 0.416], ["Sr", "4a", 0.0827, 0.9583, 0.7445], ["Sr", "4a", 0.2261, 0.5846, 0.4866], ["Ga", "4a", 0.095, 0.8931, 0.4049], ["Ga", "4a", 0.103, 0.0901, 0.1044], ["O", "4a", 0.011, 0.9687, 0.9923], ["O", "4a", 0.0311, 0.4871, 0.9894], ["O", "4a", 0.0316, 0.7218, 0.3417], ["O", "4a", 0.1587, 0.0221, 0.2775], ["O", "4a", 0.2346, 0.8403, 0.5294], ["Cl", "4a", 0.1731, 0.2668, 0.6844], ["Cl", "4a", 0.2139, 0.6577, 0.7979]], "relaxed_in": "r²SCAN", "starting_structure": "a measured one from the Crystallography Open Database"}, "values": {"refractive_index_at_long_wavelengths": 1.73, "electronic_permittivity": 3.0, "refractive_index_at_589_nm": 1.76, "refractive_index_at_589_nm_by_polarisation": {"along a": 1.75, "along b": 1.76, "along c": 1.76}, "birefringence_at_long_wavelengths": 0.004, "birefringence_at_589_nm": 0.004, "abbe_number": 45, "onset_of_direct_absorption_at_1_per_μm_eV": 5.31, "onset_above_band_gap_eV": 0.06, "onset_of_direct_absorption_at_10_per_μm_eV": 6.11, "direct_absorption_at_589_nm_per_μm": 0, "efficiency_of_an_ideal_solar_cell_0.5_μm_thick_by_direct_absorption_percent": 0.0}, "ground_state": {"method": "r²SCAN", "program": "dft", "energy_above_hull_meV_per_atom": 0, "magnetic_order": "none"}, "notes_on_the_results": {"notes": ["Every transition is moved up by 0.96 eV, which makes the least direct gap 5.25 eV, as in HSE06. That is also its band gap.", "The transition across r²SCAN's least direct gap, at Γ, is allowed: its Kane energy 2|p|²/m is 1.17 eV, as a mean over polarisations (0.00 along a, 0.00 along b and 3.5 along c). Another strong transition lies only 0.06 eV higher, and isn't counted.", "The polarisations' onsets lie close together: their spread, from where one reaches 1 per μm to where all do, is 0.05 eV.", "Up to 12 eV, the mean ε₂, smoothed by 0.1 eV, has a peak of 4.1 at 10.2 eV.", "The onsets share the error of HSE06's gap. In our tests on crystals other than halides to which it gave 4 to 6 eV, HSE06 missed 14 measured band gaps by 0.4 eV on average, nearly always too narrow, and 28 edges of absorption by as much, either way.", "The remaining notes are on the crystal's structure and ground state.", "The crystal's relaxation began in space group P2_1 with 48 atoms in the primitive cell, and ended within 0.03 Å of the higher symmetry of space group P2_12_12_1."]}, "run_times": {"this_property": ["HSE06 single point with band energies (48 atoms, 8 k-points, bands at 4 k-points): 51 s on 32 vCPUs (AMD EPYC).", "r²SCAN single point with independent-particle optics, 2 runs (48 atoms, 3×3×3 k-mesh): 79 s (1 k-point for the optics, 153 empty bands) and 23 min (232 empty bands, k·p interpolation between the k-points) on 16 vCPUs (AMD EPYC).", "Together these used 7.1 vCPU-hours."]}}